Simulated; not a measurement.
{"material": "amorphous SiO₂/largely crystalline HfO₂ with an oxide layer of 75% Gd and 25% Sr", "family": "dipole layers between amorphous silica and largely crystalline hafnia", "design": {"dopant": "Sr", "codopant": "Gd", "share": 75}, "added_cations_1e14_per_cm2": {"Gd": 5.44, "Sr": 1.81}, "method": "Learned potentials made this structure. NEP89 quenched the two films, and PET-MAD relaxed them, and then, with every mass set to 25 u, melted the middle of the stack at 5000 K, held it at 3200 K for 4.5 ps, cooled it to 1400 K in 9 ps and then to 100 K, and relaxed it. r²SCAN in VASP at 420 eV (PAW, Γ point, dipole correction) then relaxed it for up to 12 steps, towards 0.12 eV/Å. Atoms tagged 0 stayed where the potentials put them, and those tagged 2 moved as one body. A threshold shift is the vacuum step of a blank, which is the same stack with a layer of HfO₂, less this stack's. The learned potential is poor for open 4f shells, so it melted Y in place of Gd, and only the DFT relaxation tells the two apart. There Gd is trivalent, with its 4f electrons held in the core, so their levels are left out of the gap. Our DFT code has no PAW file of Eu, Gd or Yb with 4f in the core, so VASP calculated these cells. The undoped ones are our DFT code's.", "check_against_measurements": "This method missed its check: for six elements, differences between mean shifts were 0.32 V off, where 0.25 was allowed and predicting no change gives 0.44. That supports a large change's direction, and not its size. The other quantities are unchecked. Measured with Gd alone, in other stacks: about −0.35 V from a cap of unknown dose, though +0.11 V without the gate's silicon overlayer (Caraveo-Frescas et al., Applied Physics Letters, 2012). Measured with Sr alone, in other stacks: the most negative of five caps of unknown dose (Kirsch et al., Applied Physics Letters, 2008), whose shifts were 0.25 to 0.6 V in size (Sivasubramani et al., VLSI Symposium 2007).", "limits": "There is no silicon channel, gate metal or fixed charge, and the layer was put at the interface by hand. The potentials have no explicit long-range electrostatics. PET-MAD's energies favour large dipoles more than r²SCAN's do, so it probably exaggerates differences between layers. The slab's free faces can set its gap. The melt's height is fixed by an assumed volume for each oxide, which the added thickness mostly repeats.", "note": "This is one small glass. Its step scatters from glass to glass by 0.6 to 1.2 V, depending on the layer, so only the mean of many is a prediction. A state's shares are of its weight inside VASP's PAW spheres, and another division would give other shares.", "zero_of_the_shifts": "The blank only adds HfO₂ to HfO₂, which should shift nothing, yet its vacuum step lies 0.26 ± 0.05 V from that of the stack with no layer, for an unknown cause. So the zero of these shifts is unsure by about that much, and those from the blank were mostly more negative than the measured ones.", "threshold_shift_of_all_cells_V": {"mean": -0.618, "standard_error": 0.074, "cells": 128, "mean_from_the_stack_with_no_layer": -0.353}, "r2SCAN": {"vacuum_step_hafnia_less_silica_eV": -0.472, "slab_gap_eV": 3.799, "highest_filled_state_shares": {"O": 0.94, "Si": 0.0, "Hf": 0.06, "Sr": 0.0, "Gd": 0.0}, "lowest_empty_state_shares": {"O": 0.17, "Si": 0.0, "Hf": 0.79, "Sr": 0.0, "Gd": 0.04}, "threshold_shift_V": -1.021, "largest_force_left_eV_per_angstrom": 0.16, "dopants": {"Gd": {"effective_coordination_number": 5.07, "oxygen_bond_angstrom": 2.27, "share_of_its_oxygens_on_Si": 0.44, "share_of_its_oxygens_on_Hf": 0.56}, "Sr": {"effective_coordination_number": 5.91, "oxygen_bond_angstrom": 2.562, "share_of_its_oxygens_on_Si": 0.77, "share_of_its_oxygens_on_Hf": 0.31}}, "Si_O_Si_bridges": 42, "oxygens_on_one_Si": 12, "O_O_bonds": 0}, "HSE06_on_that_structure": {"slab_gap_eV": 4.842}, "structure_from_the_learned_potentials": {"cell_angstrom": [10.5, 10.5, 29.0], "elements": "O Si Si O O Si Si O O Si O O Si O O O O O Si O O O O O O O O O Si O O Si O O O Si Si O O O Si O O O Si O O Si O O Si Si Si O Si O O O O Si O O Si Si Si O Si Si O O O O Hf Hf O Hf Hf O O O Hf Hf O O O O O O O O O O Hf O O O Hf Hf Hf O O O O O O Hf O Hf O O O O O O O O O Hf Hf Hf O O O Hf O O O Hf O O Hf Hf Hf O O Hf O O Hf O O Hf O Hf Sr Gd O O Sr O O O Gd O O O O O O Gd Gd Gd Gd", "tags": "1000101111101001001100001010101011101111000010000101110001101010001001101211121122121222121222211212211122211212112222212111111212112122221111221111111111111111111", "positions_angstrom": [[9.979, 0.111, 9.715], [2.773, 7.508, 5.991], [5.548, 6.995, 6.796], [3.584, 1.217, 7.736], [4.173, 4.878, 10.012], [3.217, 6.475, 8.502], [0.107, 4.171, 10.052], [3.363, 2.564, 10.129], [4.578, 0.24, 9.812], [5.878, 9.984, 10.333], [8.236, 2.363, 9.359], [2.497, 7.604, 7.591], [0.555, 1.201, 10.359], [8.548, 8.969, 5.834], [0.393, 4.509, 6.57], [5.583, 6.601, 12.21], [6.854, 7.806, 7.308], [10.115, 5.268, 8.933], [3.368, 1.169, 9.342], [5.744, 8.393, 10.167], [9.142, 8.653, 8.404], [6.147, 5.694, 6.034], [2.276, 0.732, 5.604], [8.913, 0.657, 7.371], [1.543, 4.526, 10.696], [10.33, 0.14, 5.226], [9.935, 8.131, 13.316], [8.212, 4.478, 7.277], [6.618, 10.07, 13.407], [4.796, 1.503, 5.454], [0.365, 2.618, 9.591], [2.027, 4.667, 6.524], [2.842, 6.982, 9.968], [0.518, 6.782, 16.965], [6.374, 3.571, 10.515], [0.05, 9.358, 8.824], [5.667, 4.626, 9.454], [5.979, 10.371, 11.912], [0.165, 1.106, 11.912], [6.616, 5.924, 9.774], [6.69, 4.342, 6.734], [7.545, 0.778, 5.11], [4.416, 7.71, 5.839], [2.776, 3.269, 6.114], [0.66, 7.124, 13.633], [5.593, 3.934, 7.877], [2.401, 5.958, 5.556], [9.656, 5.201, 7.386], [9.346, 6.672, 6.775], [1.758, 7.87, 14.587], [8.824, 0.057, 5.839], [3.09, 3.988, 10.911], [2.034, 7.869, 11.03], [1.948, 0.533, 9.828], [1.202, 10.078, 5.931], [2.55, 5.073, 8.012], [4.798, 6.534, 8.156], [3.026, 8.774, 11.888], [3.494, 3.896, 12.426], [6.364, 1.635, 5.867], [7.813, 2.464, 12.235], [6.475, 1.238, 7.449], [7.942, 3.133, 10.784], [3.366, 1.736, 6.221], [7.773, 1.135, 8.433], [0.888, 9.844, 7.522], [6.429, 7.103, 10.93], [8.456, 7.984, 7.099], [6.737, 3.186, 5.622], [9.248, 4.122, 10.984], [7.229, 0.023, 9.56], [1.851, 8.677, 5.338], [4.511, 10.05, 18.89], [4.564, 2.208, 23.464], [1.36, 6.875, 12.146], [8.047, 0.357, 19.592], [0.775, 6.109, 18.985], [2.813, 1.06, 23.888], [8.162, 1.534, 15.441], [2.588, 9.428, 17.761], [2.81, 10.126, 22.361], [6.316, 10.124, 22.359], [2.699, 6.634, 18.358], [4.563, 3.461, 21.882], [3.046, 5.767, 15.626], [6.316, 8.751, 23.829], [9.814, 8.75, 23.84], [8.074, 8.713, 21.877], [5.023, 7.936, 18.648], [2.811, 6.312, 23.889], [6.204, 10.311, 20.2], [4.564, 0.736, 22.073], [9.811, 4.87, 22.365], [8.063, 5.989, 22.069], [6.314, 1.059, 23.887], [1.632, 1.808, 19.122], [7.891, 7.229, 20.118], [4.563, 7.459, 23.461], [2.499, 7.739, 16.541], [1.055, 8.713, 21.877], [8.066, 3.463, 21.88], [7.998, 8.858, 18.882], [2.962, 3.406, 16.79], [8.238, 8.042, 16.072], [1.062, 0.74, 22.072], [2.81, 4.872, 22.367], [4.562, 5.986, 22.074], [0.282, 3.122, 19.881], [6.337, 6.058, 20.202], [6.315, 3.501, 23.835], [9.25, 2.137, 19.33], [8.065, 0.74, 22.069], [4.117, 8.251, 15.608], [10.092, 4.976, 20.331], [1.062, 3.462, 21.885], [2.809, 8.752, 23.829], [6.313, 6.311, 23.888], [8.065, 2.206, 23.463], [6.313, 4.873, 22.364], [3.233, 3.063, 18.665], [4.564, 8.711, 21.877], [2.751, 4.774, 20.127], [2.93, 10.056, 20.229], [4.64, 4.726, 16.268], [10.298, 10.132, 17.543], [9.87, 10.283, 20.292], [0.647, 4.161, 18.124], [8.065, 7.459, 23.46], [9.032, 6.54, 18.706], [9.809, 3.499, 23.839], [9.51, 8.207, 17.499], [1.189, 9.96, 19.238], [1.06, 7.46, 23.462], [6.219, 8.622, 13.986], [9.81, 6.307, 23.89], [9.813, 10.121, 22.363], [9.813, 1.056, 23.89], [1.061, 5.987, 22.074], [4.366, 6.211, 19.527], [5.531, 3.074, 15.583], [7.575, 1.132, 17.845], [6.321, 1.336, 16.225], [2.813, 3.501, 23.84], [1.062, 2.206, 23.467], [5.401, 2.682, 12.976], [6.074, 8.129, 16.512], [5.888, 0.677, 14.335], [4.461, 1.582, 18.635], [7.918, 6.737, 13.95], [0.089, 5.742, 14.248], [5.964, 6.056, 15.666], [0.504, 8.09, 19.25], [4.075, 7.666, 13.496], [4.765, 4.7, 18.298], [8.217, 10.327, 13.195], [5.479, 10.19, 17.068], [7.885, 7.618, 11.445], [0.077, 2.698, 15.304], [0.728, 8.512, 10.104], [9.28, 9.213, 11.645], [1.131, 4.563, 15.866], [9.363, 1.792, 13.634], [9.642, 1.692, 17.037]]}, "structure_after_r2SCAN": {"cell_angstrom": [10.5, 10.5, 29.0], "elements": "O Si Si O O Si Si O O Si O O Si O O O O O Si O O O O O O O O O Si O O Si O O O Si Si O O O Si O O O Si O O Si O O Si Si Si O Si O O O O Si O O Si Si Si O Si Si O O O O Hf Hf O Hf Hf O O O Hf Hf O O O O O O O O O O Hf O O O Hf Hf Hf O O O O O O Hf O Hf O O O O O O O O O Hf Hf Hf O O O Hf O O O Hf O O Hf Hf Hf O O Hf O O Hf O O Hf O Hf Sr Gd O O Sr O O O Gd O O O O O O Gd Gd Gd Gd", "tags": "1000101111101001001100001010101011101111000010000101110001101010001001101211121122121222121222211212211122211212112222212111111212112122221111221111111111111111111", "positions_angstrom": [[9.986, 0.156, 9.636], [2.773, 7.508, 5.991], [5.548, 6.995, 6.796], [3.584, 1.217, 7.736], [4.161, 4.897, 9.965], [3.217, 6.475, 8.502], [0.114, 4.166, 10.028], [3.441, 2.554, 10.182], [4.592, 0.22, 9.78], [5.883, 9.965, 10.319], [8.228, 2.373, 9.341], [2.497, 7.604, 7.591], [0.561, 1.245, 10.266], [8.548, 8.969, 5.834], [0.393, 4.509, 6.57], [5.69, 6.504, 12.11], [6.854, 7.806, 7.308], [10.115, 5.268, 8.933], [3.398, 1.18, 9.344], [5.768, 8.378, 10.131], [9.142, 8.653, 8.404], [6.147, 5.694, 6.034], [2.276, 0.732, 5.604], [8.913, 0.657, 7.371], [1.547, 4.496, 10.683], [10.33, 0.14, 5.226], [9.979, 8.29, 13.157], [8.212, 4.478, 7.277], [6.617, 10.074, 13.393], [4.796, 1.503, 5.454], [0.376, 2.647, 9.468], [2.027, 4.667, 6.524], [2.835, 6.979, 9.955], [0.566, 6.869, 16.744], [6.357, 3.594, 10.467], [0.05, 9.358, 8.824], [5.659, 4.647, 9.418], [5.996, 10.383, 11.883], [0.163, 1.183, 11.806], [6.659, 5.916, 9.664], [6.69, 4.342, 6.734], [7.545, 0.778, 5.11], [4.416, 7.71, 5.839], [2.776, 3.269, 6.114], [0.653, 7.26, 13.528], [5.593, 3.934, 7.877], [2.401, 5.958, 5.556], [9.656, 5.201, 7.386], [9.346, 6.672, 6.775], [1.735, 7.995, 14.504], [8.824, 0.057, 5.839], [3.107, 4.014, 10.9], [2.076, 7.918, 11.006], [1.962, 0.573, 9.789], [1.202, 10.078, 5.931], [2.55, 5.073, 8.012], [4.798, 6.534, 8.156], [3.112, 8.783, 11.84], [3.504, 3.99, 12.418], [6.364, 1.635, 5.867], [7.73, 2.498, 12.193], [6.475, 1.238, 7.449], [7.914, 3.155, 10.751], [3.366, 1.736, 6.221], [7.773, 1.135, 8.433], [0.888, 9.844, 7.522], [6.492, 7.076, 10.841], [8.456, 7.984, 7.099], [6.737, 3.186, 5.622], [9.267, 4.082, 10.977], [7.248, 0.015, 9.559], [1.851, 8.677, 5.338], [4.631, 10.136, 18.626], [4.636, 2.362, 23.135], [1.416, 6.906, 12.105], [8.133, 0.51, 19.355], [0.852, 6.217, 18.703], [2.885, 1.214, 23.559], [8.118, 1.717, 15.341], [2.722, 9.646, 17.486], [2.883, 10.28, 22.032], [6.388, 10.278, 22.03], [2.829, 6.699, 18.006], [4.636, 3.615, 21.554], [3.178, 5.784, 15.042], [6.388, 8.906, 23.5], [9.886, 8.904, 23.512], [8.147, 8.867, 21.549], [5.154, 8.042, 18.528], [2.884, 6.466, 23.561], [6.282, 10.451, 19.92], [4.636, 0.891, 21.744], [9.883, 5.025, 22.036], [8.135, 6.143, 21.741], [6.387, 1.213, 23.558], [1.811, 1.973, 18.827], [7.809, 7.451, 19.828], [4.635, 7.613, 23.132], [2.514, 7.96, 16.396], [1.128, 8.867, 21.549], [8.138, 3.617, 21.552], [8.03, 9.041, 18.543], [3.022, 3.553, 16.555], [8.415, 8.04, 15.854], [1.135, 0.894, 21.743], [2.882, 5.026, 22.039], [4.634, 6.14, 21.746], [0.452, 3.265, 19.595], [6.402, 6.077, 19.912], [6.387, 3.655, 23.506], [9.436, 2.214, 19.172], [8.138, 0.894, 21.74], [4.195, 8.204, 15.529], [10.21, 5.079, 20.023], [1.134, 3.616, 21.556], [2.881, 8.906, 23.5], [6.385, 6.465, 23.559], [8.138, 2.361, 23.134], [6.385, 5.027, 22.036], [3.433, 3.154, 18.365], [4.637, 8.865, 21.549], [2.829, 4.906, 19.823], [3.024, 10.249, 19.925], [4.677, 4.806, 15.928], [10.375, 10.304, 17.282], [9.944, 10.332, 19.984], [0.665, 4.294, 17.818], [8.137, 7.613, 23.132], [9.141, 6.783, 18.617], [9.881, 3.653, 23.51], [9.612, 8.371, 17.298], [1.276, 10.141, 18.959], [1.132, 7.614, 23.133], [6.28, 8.588, 13.895], [9.882, 6.461, 23.561], [9.886, 10.275, 22.034], [9.885, 1.21, 23.561], [1.133, 6.142, 21.745], [4.448, 6.263, 19.251], [5.507, 3.138, 15.31], [7.581, 1.435, 17.743], [6.281, 1.47, 16.166], [2.885, 3.656, 23.511], [1.135, 2.36, 23.138], [5.295, 2.51, 12.828], [6.242, 8.154, 16.324], [5.883, 0.662, 14.324], [4.672, 1.687, 18.118], [8.002, 6.69, 13.774], [0.001, 5.893, 14.088], [6.065, 6.081, 15.404], [0.753, 8.245, 18.869], [4.098, 7.436, 13.453], [4.855, 4.793, 17.99], [8.205, 10.378, 13.177], [5.665, 10.194, 16.892], [7.952, 7.588, 11.312], [0.106, 2.854, 15.077], [0.764, 8.559, 10.087], [9.191, 9.331, 11.528], [1.205, 4.7, 15.575], [9.359, 1.86, 13.531], [9.683, 1.931, 16.858]]}, "run_times": ["melt and quench of 2 cells with the learned potential PET-MAD, 64 runs (163 atoms): 2,127 to 6,183 s each on 4 vCPUs (AMD EPYC, Intel Xeon).", "r²SCAN relaxation in VASP, 128 runs (163 atoms): 764 to 6,133 s each on 16 vCPUs (AMD EPYC, Intel Xeon).", "HSE06 single point in VASP, 4 runs (163 atoms): 1,410 to 1,821 s each on 16 vCPUs (AMD EPYC, Intel Xeon)."]}